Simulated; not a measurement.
{"material": "amorphous La₆₈Si₂₃Hf₉ oxide", "family": "amorphous high-κ oxides", "design": {"base": "La", "second": "Si", "second_percent": 23, "third": "Hf", "third_percent": 9, "fourth": null, "fourth_percent": 0, "nitrogen": 0}, "nominal_atomic_percent": {"Hf": 3.38, "La": 25.56, "O": 62.41, "Si": 8.65}, "method": "The learned potential PET-MAD-S 1.6 cooled 6 melts of about 102 atoms (starting temperature 4000 to 4300 K) at 87 to 94 K/ps, with its pressure corrected to DFT's, to 45% of their starting temperature, and then to 300 K in a few ps. r²SCAN+rVV10 then relaxed each glass's atoms and volume at 0 K. Springs kept the hot anions from pairing. So fast a quench leaves more disorder than a real glass has, and the composition may really crystallise or unmix. VASP then calculated the cells in r²SCAN+rVV10 at one k-point, without spin. A cell counts as relaxed if no force is over 0.15 eV/Å. A learned potential proposes how the ions follow a strain or a field, and directions in which it slides are pinned. That can leave one cell's modulus a fifth too high. The moduli are Voigt's averages, an upper bound. Neighbours are counted within 1.32 times the cation's usual distance to its three nearest anions, and their means are over the cations. The mean bond length averages each kind of bond's median. The formation energy is from the elements' crystals and molecules, whose runs had their own cutoff and k-meshes, with no correction. The electrons' responses are plain r²SCAN's. The spectrum is of independent electrons on a finer mesh, with the empty bands raised by HSE06's shift. Tauc's line is fitted where α is 30,000 to 200,000 per cm, and no gap is given where it ends well below the cells' lowest transitions. The index is at 633 nm, from ε∞ in a finite field, with that spectrum's dispersion.", "check_against_measurements": {"summary": "Against measurements on dense films and bulk glasses of oxides and oxynitrides, this method's mean error, and its root-mean-square error in a change, were: density 1% low and 5% (45 cases); Young's modulus 18% low and 21% (29 cases); index 1% high and 3% (34 cases); dielectric constant κ 3% low and 37% (76 cases); Tauc gap 13% low and 23% (31 cases, and 1 with no value). Over amorphous materials of all sorts, they were 1% high and 2% for 50 bond lengths, and 1% high and 13% for 53 coordination numbers. No formation energy or thermal conductivity was compared.", "properties": {"density": {"bar": "met", "least_change_taken_as_resolved": "12%"}, "Young's modulus": {"bar": "missed, with an error in a change of 21% (23% among films), against a bar of 11% and 64% for predicting no change", "least_change_taken_as_resolved": "26%"}, "refractive index": {"bar": "missed, with an error in a change of 4.1% among films, against a bar of 3.5% and 19% for predicting no change", "least_change_taken_as_resolved": "7%"}, "dielectric constant κ": {"bar": "missed, with an error in a change of 37% (45% among films), against a bar of 15% and 90% for predicting no change", "least_change_taken_as_resolved": "57%"}, "Tauc gap": {"bar": "missed, with an error in a change of 23%, against a bar of 9% and 39% for predicting no change", "least_change_taken_as_resolved": "26%"}, "mean bond length": {"bar": "missed, with an error in a change of 2.7% among films, against a bar of 2% and 22% for predicting no change", "least_change_taken_as_resolved": "4%"}, "mean coordination number": {"bar": "missed, with an error in a change of 13% (15% among films), against a bar of 10% and 69% for predicting no change", "least_change_taken_as_resolved": "17%"}}}, "known_limit": "In the comparison with measurements, five of nine films with much La or Zr had a calculated κ of 1.6 to 1.8 times the measured one, though two of LaLuO₃ had a third too little. So a rise in κ that comes from adding either may not be real.", "density_g_per_cm3": {"mean": 5.77, "standard_error": 0.037, "cells": 6}, "youngs_modulus_gpa": {"mean": 84.956, "standard_error": 2.379, "cells": 6}, "refractive_index": {"mean": 1.944, "standard_error": 0.006, "cells": 4}, "static_dielectric_constant": {"mean": 19.237, "standard_error": 0.257, "cells": 4}, "tauc_gap_ev": {"mean": 5.505, "standard_error": 0.058, "cells": 4}, "mean_coordination": {"mean": 6.148, "standard_error": 0.048, "cells": 6}, "mean_bond_length_angstrom": {"mean": 2.323, "standard_error": 0.006, "cells": 6}, "formation_energy_ev_per_atom": {"mean": -3.6, "standard_error": 0.007, "cells": 6}, "reuss_lower_bound_on_youngs_modulus_gpa": 71.75, "neighbours": {"Hf": {"O": {"number": 5.85, "median_distance_angstrom": 2.075}}, "La": {"O": {"number": 6.917, "median_distance_angstrom": 2.485}}, "O": {"Hf": {"number": 0.308, "median_distance_angstrom": 2.075}, "La": {"number": 2.839, "median_distance_angstrom": 2.485}, "Si": {"number": 0.558, "median_distance_angstrom": 1.636}}, "Si": {"O": {"number": 4.0, "median_distance_angstrom": 1.636}}}, "spectrum": {"note": "Near and below the gap it includes the defect states that so fast a quench leaves.", "photon_energy_ev": [4.5, 5.0, 5.5, 6.0, 6.5, 7.0, 7.5, 8.0, 8.5], "epsilon_2": [0.0, 0.001, 0.038, 0.329, 1.115, 2.685, 3.644, 3.776, 3.816]}, "notes_on_the_results": {"remarks": ["HSE06's highest filled and lowest empty levels at Γ, which may be a defect's, lie 5.06, 4.90, 5.55, 5.13 eV apart in the cells. It puts the six levels on each side of the gap 1.16 eV further apart, on average, than r²SCAN does.", "Tauc's line is fitted to the cells' mean r²SCAN spectrum of independent electrons, raised by that much, where α is 30,000 to 200,000 cm⁻¹. α first reaches 10,000 cm⁻¹ at 5.65 eV and 100,000 cm⁻¹ at 6.35 eV.", "The cells' own indices are 1.927, 1.946, 1.956, 1.945, and those cells' mean density is 5.767 g/cm³."]}, "run_times": ["melt and quench on the learned potential PET-MAD-S 1.6 (with VASP's single points, to correct its pressure), 6 runs (101 to 104 atoms): 8,299 to 14,645 s each on 4 vCPUs (AMD EPYC).", "r²SCAN+rVV10 relaxation in VASP, 6 runs (101 to 104 atoms): 534 to 1,009 s each on 16 vCPUs (AMD EPYC, Intel Xeon).", "r²SCAN response to a field in VASP, 4 runs (101 to 104 atoms): 2,601 to 4,537 s each on 16 vCPUs (AMD EPYC, Intel Xeon).", "r²SCAN+rVV10 force constants in VASP, 4 runs (101 to 104 atoms): 796 to 1,649 s each on 16 vCPUs (AMD EPYC, Intel Xeon).", "r²SCAN+rVV10 elastic constants in VASP, 6 runs (101 to 104 atoms): 1,631 to 5,226 s each on 16 vCPUs (AMD EPYC, Intel Xeon).", "HSE06 levels in VASP, 4 runs (101 to 104 atoms): 512 to 607 s each on 16 vCPUs (AMD EPYC).", "r²SCAN optical spectrum in VASP, 4 runs (101 to 104 atoms): 1,345 to 1,771 s each on 16 vCPUs (AMD EPYC)."]}